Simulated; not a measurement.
{"formula": "BaAg2F4", "space_group": "I4_1/a", "property": "Bader charges", "method": {"name": "r²SCAN, with Bader's analysis of the density", "program": "our DFT code", "known_error": "In our tests on over 100 crystals, our DFT code's and VASP's mean charges of an element differed by 0.01 e in the median, and by about 0.3 e at most, in perchlorates, where our DFT code's match a calculation with all the electrons."}, "notes": ["A Bader charge is not an oxidation state: in a salt it's usually smaller, and in an alloy it also counts how the atoms share the space.", "Our own script averages the atoms' charges, and gives any maximum of the density on a bond between two like atoms of a non-metal or metalloid to those atoms.", "The remaining notes are on the crystal's structure and ground state.", "r²SCAN puts Cu's and Ag's filled d levels too high, so such a compound's gap is typically 1 to 2 eV too narrow, and can close."], "structure": {"origin_choice": 2, "cell": {"a": 6.485, "c": 11.709}, "sites": [["Ag", "8c", 0, 0, 0], ["Ba", "4b", 0, 0.25, 0.625], ["F", "16f", 0.1575, 0.0581, 0.8067]], "relaxed_in": "r²SCAN", "starting_structure": "a calculated one from the Alexandria database"}, "values": {"mean_charges_e": {"Ag": 0.71, "Ba": 1.72, "F": -0.79}, "mean_basin_volumes_Å3": {"Ag": 20.9, "Ba": 23.1, "F": 14.5}}, "ground_state": {"method": "r²SCAN", "program": "our DFT code", "energy_above_hull_meV_per_atom": 46, "magnetic_order": "none"}, "run_times": {"this_property": ["Our DFT code, r²SCAN single point with Bader charges (14 atoms, 144 k-points): 23 s on 4 vCPUs (AMD EPYC)."]}}